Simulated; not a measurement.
{"formula": "C10H18Cl2CoN6", "space_group": "P-1", "property": "magnetic ground state among collinear orders", "method": {"name": "r²SCAN+rVV10", "program": "dft", "known_error": "On insulators without a U in our tests, it told rightly whether a magnet has a net moment or is an antiferromagnet in 124 of 135, missed measured ordered moments by 0.4 μB on average, and gave an order to 9 of 22 that really have none. Its competing phases and elements may have used any of our builds. Put on one zero, their energies agreed within 0.13 meV per atom in nine of ten, but about one magnetic run in fifty ended in another state."}, "notes": ["The moments are spins alone, and a site's is that within a sphere whose radius is about 0.4 of its atom's shortest bond.", "A label such as N3 counts that element's sites, in the structure's order.", "Without a U, the gap in r²SCAN+rVV10 of a compound with moments on an open d shell can be several times too narrow."], "caution": "Some of these results are doubtful; see the notes after them.", "structure": {"cell": {"a": 9.063, "b": 8.938, "c": 9.884, "alpha": 93.9, "beta": 105.96, "gamma": 108.68}, "sites": [["Co", "2i", 0.1436, 0.2677, 0.3418], ["C", "2i", 0.0436, 0.9367, 0.1595], ["C", "2i", 0.1197, 0.7739, 0.4507], ["C", "2i", 0.1281, 0.8415, 0.1237], ["C", "2i", 0.1359, 0.1067, 0.8694], ["C", "2i", 0.1614, 0.7201, 0.5903], ["C", "2i", 0.2794, 0.6322, 0.7821], ["C", "2i", 0.2941, 0.9349, 0.1761], ["C", "2i", 0.2915, 0.6681, 0.6501], ["C", "2i", 0.3843, 0.5723, 0.891], ["C", "2i", 0.4419, 0.9003, 0.1695], ["N", "2i", 0.0611, 0.6819, 0.0503], ["N", "2i", 0.0733, 0.7146, 0.6812], ["N", "2i", 0.1527, 0.0804, 0.2309], ["N", "2i", 0.1462, 0.6598, 0.7957], ["N", "2i", 0.3031, 0.0767, 0.2401], ["N", "2i", 0.4197, 0.6649, 0.5974], ["H", "2i", 0.023, 0.6772, 0.3688], ["H", "2i", 0.0634, 0.3575, 0.9852], ["H", "2i", 0.0981, 0.6073, 0.1145], ["H", "2i", 0.1094, 0.6605, 0.8869], ["H", "2i", 0.1662, 0, 0.8511], ["H", "2i", 0.2274, 0.8125, 0.4148], ["H", "2i", 0.1792, 0.1873, 0.7988], ["H", "2i", 0.0768, 0.8742, 0.4581], ["H", "2i", 0.2026, 0.166, 0.9801], ["H", "2i", 0.3414, 0.5546, 0.9836], ["H", "2i", 0.4079, 0.1731, 0.3035], ["H", "2i", 0.3867, 0.4588, 0.8446], ["H", "2i", 0.3904, 0.6615, 0.4901], ["H", "2i", 0.452, 0.7976, 0.2203], ["H", "2i", 0.4491, 0.5658, 0.617], ["H", "2i", 0.437, 0.8725, 0.0584], ["H", "2i", 0.4466, -0.0032, 0.7767], ["H", "2i", 0.5113, 0.656, 0.928], ["Cl", "2i", 0.2699, 0.4788, 0.2468], ["Cl", "2i", 0.2783, 0.261, 0.5653]], "relaxed_in": "r²SCAN+rVV10", "starting_structure": "a measured one from the Crystallography Open Database"}, "values": {"magnetic_order": "antiferromagnetic", "kind_of_order_is_decided_in_this_method": true, "net_moment_μB_per_formula_unit": 0.0, "site_moments_μB": {"Co": [2.38, -2.38], "N3": [0.03, -0.03], "Cl1": [0.06, -0.06], "Cl2": [0.08, -0.08]}, "list_of_orders": [{"order": "spins opposed in all of the Co–Co pairs at 6.16 Å, all at 6.22 Å, all at 6.59 Å and none at 7.30 Å", "energy_meV_per_magnetic_atom": -0.7}, {"order": "the ground state's order (spins opposed in all of the Co–Co pairs at 6.16 Å, all at 6.22 Å, all at 6.59 Å and all at 7.30 Å)", "energy_meV_per_magnetic_atom": -0.7}, {"order": "spins opposed in none of the Co–Co pairs at 6.16 Å, all at 6.22 Å, none at 6.59 Å and none at 7.30 Å", "energy_meV_per_magnetic_atom": -0.7}, {"order": "spins opposed in none of the Co–Co pairs at 6.16 Å, all at 6.22 Å, none at 6.59 Å and all at 7.30 Å", "energy_meV_per_magnetic_atom": -0.7}, {"order": "parallel spins", "energy_meV_per_magnetic_atom": 0}]}, "ground_state": {"method": "r²SCAN+rVV10", "program": "dft", "energy_above_hull_meV_per_atom": 156}, "notes_on_the_results": {"notes": ["By their coarse meshes of k-points, the list's energies can be several meV off.", "The lowest orders that were compared lie within 1 meV per magnetic atom of each other, so in this method the crystal would order only below about 10 K, if at all, unless other pairs of spins couple more strongly.", "Its volume ends 6% smaller than in the measured structure from which it began. The calculation leaves out thermal and zero-point expansion.", "Spins are opposed in all of the Co–Co pairs at 6.16 Å and in all at 6.22 Å. The spins form alternating (010) layers, 3.9 to 4.5 Å apart. With its spins parallel, the net moment is 3.00 μB per formula unit, which counts the spin outside the spheres too.", "This is the lowest state found from 17 collinear starts. The list's distances and energies, per Co, are from rougher runs with fewer k-points, on the structure relaxed from parallel spins. With the full k-points, and relaxed only where that promised a gain, this state lies 0.7 meV per Co below parallel spins. Relaxing this order promised next to no gain, so its structure is the one to which the parallel start relaxed. The list leaves out further states, from −0.7 up."]}}